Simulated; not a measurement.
{"step": "CH2CC* + O* → CHCC* + OH*", "face": "Mo(111)", "about": "Part of a network of reactions for the thermal atomic layer deposition of Mo on itself. The slab was cut from the crystal at rev-vdW-DF2's lattice (a = 3.149 Å), and is 9.7 Å thick, with its lowest 50% of atoms held. In rev-vdW-DF2 its surface energy is 8% above that of the lowest face that was tried, (110). In rev-vdW-DF2's tests of this slab with Cl, CO and an adatom, a finer k-mesh than the energies' moved an energy of adsorption by up to 0.03 eV (1.5%), a wider cell (where the site was the same) by 0.010 eV (0.6%), and more held layers by 0.06 eV (3.7%), where the percentages are of those energies' mean size.", "method": "Plane-wave PAW DFT in our DFT code. rev-vdW-DF2 made the structures and vibrations, from starts that learned potentials proposed, and r²SCAN+rVV10, optB88-vdW and RPBE are single points on those structures. optB88-vdW is close kin to rev-vdW-DF2, so their agreement shows little, and RPBE has no dispersion, so it binds large fragments too weakly. A star marks what is adsorbed. Each fragment is alone in its cell on a clean face, where a film that grows is crowded and rough. Energies are electronic, with no zero-point energy unless they say so. The slab is Mo84, with its lowest 42 atoms held, in a cell of 1.20 nm² by 25 Å, with a dipole correction. Its k-mesh is 2×2 shifted for structures and 3×3 shifted for energies, which are extrapolated from a Gaussian smearing of 0.2 eV. Each energy had a search for lower electronic states. rev-vdW-DF2's also tested for a magnet, and the other methods have spin only where it found one. Wavenumbers are with the slab held still, so by the reduced mass the stretch of a bond to one of its atoms is too low, by up to about half where that atom is much the lighter. Reactants and products are each at their lowest found, and apart, from runs that aren't among those timed here. Atoms count as bonded within 1.22 times the sum of their covalent radii plus 0.1 Å, and hollows of different stacking aren't told apart.", "search": "The learned potential PET-MAD began 18 scans and 40 guesses with the bonds half made, and refined the lowest, which it also tried at 24 other places. Another learned potential climbed from 32 copies of the lowest tops. DFT tried 1 of the lowest paths, and a lower one may exist. Moves between sites and conformers are taken to be faster than the step. One calculator jumped between all these structures, which is the likely cause of any warning on its trajectory's energy.", "known_errors": ["Against 15 barriers of small molecules on Ru, Rh, Ir and NiAl, derived from measurements (three are those of functionals that match molecular beams, one of them RPBE), the mean absolute error was 0.41 eV (46% of the mean size) in rev-vdW-DF2, 0.50 (55%) in r²SCAN+rVV10, 0.35 (39%) in optB88-vdW and 0.16 (18%) in RPBE. On average rev-vdW-DF2 put the 7 from the gas 0.56 eV (77%) too low, the 5 splittings on the surface 0.29 eV (31%) too low and the 3 recombinations 0.28 eV (22%) too high. In rev-vdW-DF2, 29 differences between them of over 0.2 eV (0.87 on average) were 58% off, and 86% had the right sign. So rev-vdW-DF2 missed our pass mark (0.2 eV and 25%, with differences under 50% off and 85% right in sign). RPBE met it. Trends between faces are barely tested. No measured case had a halogen, a precursor or a large ligand, or was on Mo or a silicide.", "A random 162 steps were searched again on PET-MAD alone, about three times as hard and from another seed. In rev-vdW-DF2 its top was over 0.1 eV lower (about 14% of a typical barrier) in 24, and that much higher in 11. Only 10 of the lower ones were converged saddles that lead to the products, and those were at most 0.5 eV lower.", "As a test of the program alone, VASP made r²SCAN+rVV10 single points on the same structures for 1099 steps of smaller fragments without spin. Its barriers differed from our DFT code's by a mean 0.004 eV (0.6% of their mean size), and by at most 0.03."], "outcome": "The top is a saddle that was converged on DFT's forces, with a negative curvature along its mode. DFT relaxations from its two sides gave the structures before and after it. Those could stop at 0.05 eV/Å, so either may be a shelf and no true minimum.", "top_above_the_reactants_eV": {"rev-vdW-DF2": 1.26, "r²SCAN+rVV10": 1.3, "optB88-vdW": 1.31, "RPBE": 1.19, "range": "0.12 eV, 9% of their mean size (0.05 eV without RPBE)"}, "reaction_energy_eV": {"rev-vdW-DF2": 0.61, "r²SCAN+rVV10": 0.53, "optB88-vdW": 0.63, "RPBE": 0.46, "range": "0.17 eV, 30% of their mean size (0.10 eV without RPBE)", "signs": "agree"}, "rates": {"about": "By transition-state theory, at kT/h over the highest in free energy of the top and the two sides, with no tunnelling, diffusion or count of equivalent paths. Where two fragments meet, a constant is per site, and is to be multiplied by both coverages. The adsorbate's atoms vibrate harmonically on a rigid slab, with imaginary modes and those under 50 cm⁻¹ raised to that, which understates the entropy of what is loosely bound.", "°C": [200, 300, 400], "forward": {"rev-vdW-DF2_zero_point_change_to_the_top_eV": -0.14, "rev-vdW-DF2_prefactor_over_the_top_at_300_°C_per_s": "6.3e+12", "log10_rate_constant_per_s": {"rev-vdW-DF2": [0.8, 3.0, 4.5], "r²SCAN+rVV10": [0.5, 2.7, 4.2], "optB88-vdW": [0.4, 2.6, 4.1], "RPBE": [1.6, 3.6, 5.0], "range": [1.2, 1.0, 0.9], "range_without_RPBE": [0.4, 0.4, 0.4]}}, "backward": {"rev-vdW-DF2_zero_point_change_to_the_top_eV": -0.12, "rev-vdW-DF2_prefactor_over_the_top_at_300_°C_per_s": "1.6e+12", "log10_rate_constant_per_s": {"rev-vdW-DF2": [6.5, 7.5, 8.2], "r²SCAN+rVV10": [5.3, 6.5, 7.4], "optB88-vdW": [6.3, 7.3, 8.0], "RPBE": [5.7, 6.9, 7.6], "range": [1.2, 1.0, 0.8], "range_without_RPBE": [1.2, 1.0, 0.8]}}}, "in_rev-vdW-DF2": {"apart": {"CH2CC*": "C to 4 Mo (×2); C to 1 Mo", "O*": "O to 4 Mo", "CHCC*": "C to 4 Mo (×2); C to 2 Mo", "OH*": "O to 2 Mo"}, "along_the_path": {"before": {"eV_against_the_top_on_the_structures_mesh": -0.98, "parting_C3–H5_Å": 1.1, "forming_H5–O6_Å": 2.41, "bonded": "C to 4 Mo (×2); C to 1 Mo; O to 2 Mo"}, "top": {"eV_against_the_top_on_the_structures_mesh": 0.0, "parting_C3–H5_Å": 1.47, "forming_H5–O6_Å": 1.2, "bonded": "C to 4 Mo (×2); C to 1 Mo; O to 2 Mo"}, "after": {"eV_against_the_top_on_the_structures_mesh": -0.69, "parting_C3–H5_Å": 2.91, "forming_H5–O6_Å": 0.98, "bonded": "C to 4 Mo (×2); C to 2 Mo; O to 2 Mo"}}, "at_the_top": {"bonds_to_the_slab_Å": {"C1–Mo(s)": [2.07, 2.19, 2.21, 2.22], "C2–Mo(s)": [2.22, 2.46, 2.46, 2.61], "C3–Mo(s)": [2.08], "O6–Mo(s)": [2.02, 2.08]}, "own_bonds_Å": {"C1–C2": 1.43, "C2–C3": 1.43, "C3–H4": 1.1, "H5–O6": 1.2}, "bader_charge_e": -2.45, "bader_charges_e": {"C1": -0.9, "C2": -0.48, "C3": -0.48, "H4": 0.06, "H5": 0.41, "O6": -1.06}, "work_function_eV": {"clean": 4.27, "with_it": 4.34}, "d_band_centre_of_the_bonded_atoms_when_clean_eV": -0.17, "largest_move_of_a_slab_atom_Å": 0.2, "wavenumbers_cm-1": "1341i 185 223 313 321 395 436 484 491 532 556 610 918 945 1081 1261 1288 3021", "structure_Å": "C1 0.00 0.00 0.44; C2 1.31 0.41 0.85; C3 2.28 -0.23 1.67; H4 2.54 0.15 2.67; H5 1.72 -1.58 1.64; O6 1.07 -2.52 1.25; Mo(s) 1.04 -0.30 -1.49; Mo(s) -1.70 0.25 -0.70; Mo(s) 0.18 2.15 0.05; Mo(s) -0.56 -2.12 0.13; Mo(s) 2.73 1.74 -0.65; Mo(s) 3.53 -0.71 0.08; Mo(s) 1.89 -2.77 -0.65"}}, "run_times": ["a search for a fragment's poses with the learned potential PET-MAD (89 atoms): 477 s on 16 vCPUs (AMD EPYC).", "a search for a step's saddles with the learned potential PET-MAD (90 atoms): 1,184 s on 16 vCPUs (AMD EPYC).", "rev-vdW-DF2 search for a saddle and its ends in our DFT code, with the learned potential PET-MAD choosing the steps (90 atoms): 1,277 s on 16 vCPUs (Intel Xeon).", "rev-vdW-DF2 relaxation of a slab in our DFT code (84 atoms): 71 s on 16 vCPUs (Intel Xeon).", "rev-vdW-DF2 single point on a slab in our DFT code, with a search for lower electronic states, 3 runs (84 to 90 atoms): 55 to 929 s each on 16 vCPUs (AMD EPYC, Intel Xeon).", "r²SCAN+rVV10 single point on a slab in our DFT code, with a search for lower electronic states, 2 runs (84 to 90 atoms): 183 to 226 s each on 16 vCPUs (AMD EPYC).", "optB88-vdW single point on a slab in our DFT code, with a search for lower electronic states, 2 runs (84 to 90 atoms): 81 to 92 s each on 16 vCPUs (AMD EPYC, Intel Xeon).", "RPBE single point on a slab in our DFT code, with a search for lower electronic states, 2 runs (84 to 90 atoms): 168 to 210 s each on 16 vCPUs (Intel Xeon).", "searches for saddles and their ends with a learned potential, and not DFT (90 atoms): 16 s on one shared H100.", "rev-vdW-DF2 force constants of an adsorbate by finite differences in our DFT code (90 atoms): 1,104 s on 16 vCPUs (AMD EPYC)."]}